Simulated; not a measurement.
{"formula": "Ca4RuGa", "space_group": "C2/c", "property": "relaxed structure and formation energy", "method": {"name": "r²SCAN", "program": "dft", "known_error": "On alloys and other crystals with few anions or none in our tests, it missed measured formation enthalpies by 0.05 eV per atom and volumes by 1.5% on average. Its competing phases and elements may have used any of our builds. Put on one zero, their energies agreed within 0.13 meV per atom in nine of ten, but about one magnetic run in fifty ended in another state."}, "notes": ["A learned potential took the relaxation's first steps, and DFT finished it. No distortion of lower symmetry was looked for, except any that an order of spins or orbitals brings, so the crystal may be unstable against one.", "The hull is built from a list of measured and predicted phases of these elements, in the same method. Most of those were relaxed by a learned potential and then loosely by DFT, which in a few left the potential's cell as it was.", "In our tests the cohesive energies of 22 transition metals missed by 0.4 eV per atom on average, and a compound carries its elements' errors in proportion.", "The states at the Fermi level are averaged over about 0.1 eV.", "A label such as Ca1 counts that element's sites, in the structure's order.", "The formation energy is relative to fcc Ca, hcp Ru and α-Ga.", "Our list of phases has no other structure of this formula, so none was compared."], "structure": {"cell": {"a": 9.111, "b": 14.05, "c": 5.363, "beta": 108.05}, "sites": [["Ca", "8f", 0.1203, 0.1751, 0.0655], ["Ca", "8f", 0.195, 0.4287, 0.3503], ["Ru", "4e", 0, 0.0015, 0.25], ["Ga", "4e", 0, 0.6351, 0.25]], "relaxed_in": "r²SCAN", "before_relaxation": {"source": "a calculated one from the Alexandria database", "space_group": "C2/c", "cell": {"a": 9.119, "b": 13.97, "c": 5.535, "beta": 108.85}, "sites": [["Ca", "8f", 0.1184, 0.1743, 0.0646], ["Ca", "8f", 0.1992, 0.4282, 0.3484], ["Ru", "4e", 0, 0.0014, 0.25], ["Ga", "4e", 0, 0.6328, 0.25]]}}, "values": {"formation_energy_eV_per_atom": -0.14, "energy_above_hull_meV_per_atom": 74, "cohesive_energy_eV_per_atom": 3.05, "band_gap_eV": 0.0, "states_at_fermi_level_per_eV_per_atom": 0.37, "unenhanced_sommerfeld_coefficient_mJ_per_K2_per_mol_of_atoms": 0.88, "density_g_per_cm3": 3.37, "volume_Å3_per_atom": 27.2, "magnetic_order": "none", "dimensions_of_bonding": 3, "is_polar": false, "nearest_neighbours_Å": {"Ru–Ru": 2.68, "Ca–Ru": 2.97, "Ca–Ga": 3.17}, "neighbours": {"Ca1": "2 Ru at 2.97 and 3.01 Å, 2 Ga at 3.17 and 3.34 Å and 8 Ca at 3.38 to 3.96 Å", "Ca2": "2 Ru at 3.10 and 3.16 Å, 3 Ga (1 at 3.28, 1 at 3.30 and 1 at 3.36 Å) and 8 Ca at 3.35 to 3.96 Å", "Ru": "2 Ru at 2.68 Å (178° apart) and 8 Ca at 2.97 to 3.16 Å", "Ga": "10 Ca at 3.17 to 3.36 Å"}, "lowest_mixture_of_other_formulas": [{"formula": "Ca28Ga11", "space_group": "Imm2", "share_of_atoms": 0.591, "formation_energy_eV_per_atom": -0.362, "structure_is_from": "the Materials Project"}, {"formula": "Ca", "share_of_atoms": 0.242}, {"formula": "Ru", "share_of_atoms": 0.167}], "energy_above_that_mixture_meV_per_atom": 74}, "notes_on_the_results": {"notes": ["No lower state came from starting with parallel or opposed spins."]}, "run_times": {"relaxation_and_ground_state": ["The learned potential PET-MAD, first guess at the structure, which DFT may not use (12 atoms): 10 s on 4 vCPUs (Intel Xeon).", "r²SCAN single point, 3 runs (12 atoms): from 22 s (112 k-points, light settings) to 37 s (36 k-points, spin-polarised) on 4 vCPUs (Intel Xeon), summing to 85 s.", "r²SCAN single point, 7 runs: from 17 s (12 atoms, 112 k-points, spin-polarised, light settings) to 87 s (24 atoms, 56 k-points, spin-polarised, light settings) on 16 vCPUs (Intel Xeon), summing to 4.3 min.", "r²SCAN relaxation (12 atoms, 120 k-points, 4 steps): 17 s on 16 vCPUs (Intel Xeon).", "r²SCAN single point with band energies (12 atoms, 160 k-points, bands at 213 k-points): 30 s on 16 vCPUs (Intel Xeon).", "Together these used 88 vCPU-minutes."]}}